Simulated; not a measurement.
{"formula": "Ba2SrCrN4", "space_group": "Pmmn", "property": "band gap", "method": {"name": "HSE06, without phonons or spin–orbit coupling, but for the values that name the coupling", "program": "dft", "known_error": "In our tests on eight compounds of Cr, Fe, Co or Ni without moments, HSE06's gap was always wider than the measured one, by 0.5 to 2.3 eV, about as much as it lay above plain r²SCAN's."}, "notes": ["HSE06's band edges were sought on its k-mesh, at points where the ground state's bands lie at or near their edges, and where its own levels pointed to a narrower gap. So a place that symmetry doesn't fix is usually taken from those bands, and is only rough.", "Coordinates of k are in the reciprocal axes of the conventional cell."], "values": {"band_gap_eV": 1.96, "gap_type": "indirect", "valence_top_at": "near k = (0, 0, 0.3)", "conduction_bottom_at": "Γ", "least_direct_gap_eV": 2.06, "least_direct_gap_at": "near k = (0, 0, 0.16)", "band_gap_with_spin_orbit_eV": 1.96}, "structure": {"origin_choice": 2, "cell": {"a": 5.898, "b": 8.102, "c": 6.144}, "sites": [["Ba", "4e", 0.25, 0.0074, 0.2151], ["Sr", "2a", 0.25, 0.25, 0.7191], ["Cr", "2b", 0.25, 0.75, 0.8018], ["N", "4e", 0.25, 0.5684, 0.653], ["N", "4f", 0.5152, 0.25, 0.0228]], "relaxed_in": "r²SCAN", "starting_structure": "a calculated one from the Alexandria database"}, "ground_state": {"method": "r²SCAN", "program": "dft", "energy_above_hull_meV_per_atom": 91, "band_gap_eV": 1.23, "magnetic_order": "none"}, "notes_on_the_results": {"notes": ["Spin–orbit coupling doesn't change the gap in r²SCAN on this structure, and so is taken not to change HSE06's."]}, "run_times": {"this_property": ["HSE06 single point with band energies (16 atoms, 64 k-points, bands at 2 k-points): 13 s on 16 vCPUs (AMD EPYC).", "r²SCAN+SOC single point with band energies (16 atoms, 36 k-points, with a search for the band edges over many further k-points): 15 s on 16 vCPUs (AMD EPYC).", "Together these used 7.5 vCPU-minutes.", "Of these, the runs added for a study of the band edges with spin–orbit coupling (methods run: r²SCAN+SOC) used 4.0 vCPU-minutes.", "A calculation may also rest on runs that weren't added for it."]}}